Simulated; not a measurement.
{"formula": "C5H12CuIN2S", "space_group": "P-1", "property": "Seebeck coefficient against doping and temperature", "of": {"carriers": "electrons"}, "method": {"name": "Boltzmann equation at a constant relaxation time, on HSE06's bands with spin–orbit coupling, as our own script fitted them to its levels and r²SCAN's", "program": "The DFT code and BoltzTraP2 26.3.1", "known_error": "In our only tests with gaps over 1 eV in r²SCAN, on three oxides and TiCoSb, whose gaps reach 2.2 eV, it fell short of all 14 measured coefficients, typically by a third. Our checks add no k-points between the lines that a note describes, so a value can occasionally be off by several times what they show, above all where many bands cross near an edge, as in a supercell."}, "notes": ["Each mass is that of one parabolic band with as many electrons and the same conductivity or Seebeck coefficient.", "The values without an axis are for grains of all orientations side by side. In so low a symmetry the axes are the conductivity's principal ones, which are found anew at each doping and temperature.", "While one sign of carrier conducts, the coefficient depends on how the relaxation time changes with energy, and not on its length. The second set of values has scattering in proportion to the density of states, which in doped crystals missed measurements by more, nearly always falling short, and sometimes had the wrong sign.", "The highest power factor is sought among the dopings of 10¹⁷ to 10²¹ per cm³ that give the coefficient the carriers' own sign, and leave the Fermi level within 0.5 eV of the gap.", "Doping only moves the Fermi level in the static crystal's bands, which is crude at 10²¹ per cm³. Phonon drag and polarons are left out, and whether the crystal can be so doped or so heated isn't calculated.", "The remaining notes are on the crystal's structure and ground state.", "r²SCAN binds monovalent Cu in halides too weakly against divalent Cu and the metal, by 0.3 to 0.5 eV for each Cu atom in our tests against measurement. So it makes the real CuCl, CuBr and CuI unstable, and halides with less Cu too stable.", "r²SCAN+rVV10 puts Cu's and Ag's filled d levels too high, so such a compound's gap is typically 0.6 to 1.1 eV too narrow, and can close."], "structure": {"cell": {"a": 5.83, "b": 7.522, "c": 11.265, "alpha": 103.64, "beta": 94.93, "gamma": 89.76}, "sites": [["N", "2i", 0.0206, 0.3124, 0.1802], ["N", "2i", 0.1046, 0.202, 0.5711], ["H", "2i", 0.0109, 0.9691, 0.8256], ["H", "2i", 0.029, 0.4075, 0.8147], ["H", "2i", 0.059, 0.253, -0.0095], ["H", "2i", 0.0612, 0.379, 0.3735], ["H", "2i", 0.2311, 0.83, 0.7531], ["H", "2i", 0.2309, 0.8801, 0.9165], ["H", "2i", 0.2406, 0.5106, 0.7469], ["H", "2i", 0.2408, 0.5622, 0.9104], ["H", "2i", 0.272, 0.4065, 0.0848], ["H", "2i", 0.2805, 0.167, 0.0811], ["H", "2i", 0.2794, 0.47, 0.3017], ["H", "2i", 0.2734, 0.2305, 0.3], ["Cu", "2i", 0.4057, 0.1072, 0.5978], ["C", "2i", 0.0879, 0.7918, 0.467], ["C", "2i", 0.1242, 0.8548, 0.8297], ["C", "2i", 0.1342, 0.5299, 0.8236], ["C", "2i", 0.1697, 0.2824, 0.076], ["C", "2i", 0.1705, 0.3511, 0.298], ["S", "2i", 0.3565, 0.7817, 0.5235], ["I", "2i", 0.4166, 0.8146, 0.1743]], "relaxed_in": "r²SCAN+rVV10", "starting_structure": "a measured one from the Crystallography Open Database"}, "values": {"net_doping_per_cm3": [1e+18, 1e+19, 1e+20, 1e+21], "seebeck_coefficient_microvolt_per_K": {"300 K": [-546, -352, -191, -82], "600 K": [-688, -490, -298, -125], "900 K": [-740, -542, -345, -156]}, "seebeck_coefficient_with_scattering_by_density_of_states_microvolt_per_K": {"300 K": [-445, -250, -72, -8], "600 K": [-578, -380, -189, -53], "900 K": [-656, -458, -263, -102]}, "seebeck_coefficient_by_axis_microvolt_per_K": {"best conducting": {"300 K": [-565, -371, -212, -90], "600 K": [-703, -505, -312, -130], "900 K": [-749, -550, -353, -160]}, "second": {"300 K": [-544, -350, -181, -56], "600 K": [-666, -468, -275, -103], "900 K": [-718, -519, -322, -136]}, "third": {"300 K": [-504, -310, -150, -102], "600 K": [-680, -483, -295, -147], "900 K": [-750, -552, -356, -172]}}, "conductivity_over_relaxation_time_1e18_per_ohm_m_s": {"300 K": [0.018, 0.17, 1.4, 8.2], "600 K": [0.0091, 0.091, 0.86, 6.3], "900 K": [0.0065, 0.064, 0.63, 5.2]}, "conductivity_over_relaxation_time_by_axis_1e18_per_ohm_m_s": {"best conducting": {"300 K": [0.024, 0.24, 2.1, 15], "600 K": [0.015, 0.14, 1.4, 11], "900 K": [0.011, 0.11, 1.1, 9.0]}, "second": {"300 K": [0.019, 0.18, 1.5, 6.9], "600 K": [0.0086, 0.085, 0.79, 5.1], "900 K": [0.0054, 0.054, 0.52, 4.0]}, "third": {"300 K": [0.01, 0.1, 0.69, 3.0], "600 K": [0.0043, 0.043, 0.39, 2.8], "900 K": [0.0031, 0.031, 0.3, 2.5]}}, "fermi_level_above_the_conduction_band_bottom_eV": {"300 K": [-0.09, -0.03, 0.03, 0.13], "600 K": [-0.28, -0.16, -0.04, 0.1], "900 K": [-0.49, -0.32, -0.13, 0.07]}, "conductivity_mass_in_electron_masses": {"300 K": [1.6, 1.6, 2.0, 3.5], "600 K": [3.1, 3.1, 3.3, 4.5], "900 K": [4.4, 4.4, 4.5, 5.5]}, "seebeck_mass_in_electron_masses": {"300 K": [1.5, 1.5, 1.9, 2.9], "600 K": [2.3, 2.3, 2.3, 2.4], "900 K": [2.3, 2.3, 2.3, 2.2]}, "highest_power_factor_over_relaxation_time_1e10_W_per_m_K2_s": {"300 K": 6.7, "600 K": 11, "900 K": 13}, "doping_at_that_power_factor_per_cm3": {"300 K": 4e+20, "600 K": 5e+20, "900 K": 7e+20}, "seebeck_coefficient_at_that_power_factor_microvolt_per_K": {"300 K": -122, "600 K": -175, "900 K": -187}, "gap_of_these_bands_eV": 4.25}, "ground_state": {"method": "r²SCAN+rVV10", "program": "dft", "energy_above_hull_meV_per_atom": 159, "magnetic_order": "none"}, "notes_on_the_results": {"notes": ["The bands are r²SCAN's, corrected by a fit to HSE06's own levels at 37 k-points. Near the edges the fit misses a point that is left out of it by about 6 meV, on average.", "The bands have a gap of 4.25 eV, against a gap of 3.16 eV in r²SCAN with spin–orbit coupling.", "Within 0.3 eV of their bottom, the conduction bands have minima at Γ (one valley), at the zone-boundary point k = (0, 0.5, 0) (one valley, 0.09 eV higher) and at the zone-boundary point k = (0.5, 0, −0.5) (one valley, 0.16 eV higher). Here k is in the reciprocal axes of the conventional cell. Valleys with a barrier of under 15 meV between them count as one. Where two bands cross, the interpolation can make the crossing look like a valley.", "The sums count the calculated bands' states within 1.2 eV of the band edges, with BoltzTraP2's limit on the Fermi function's argument (fd._FD_XMAX) set to 60. For the second set, our script finds the mean squared velocity at each energy in bins of 0.005 meV, on up to eight randomly shifted k-meshes.", "BoltzTraP2 interpolated the bands from 496 k-points that symmetry leaves distinct, and misses further points near the edges by about 1 meV. The crystal's lattice planes lie up to 10.9 Å apart, so each k-point near a band edge was put on a line of 12 across the zone, at right angles to those planes. As a check, the sums were repeated with lines of half as many, and with a Fourier series that is smoother from one line to the next, each time with other random shifts. That changes the given tables of Seebeck coefficients and conductivities by 1% or less, with a coefficient's size taken as at least 86 μV/K and at most 500.", "The remaining notes are on the crystal's structure and ground state.", "Its volume ends 7% smaller than in the measured structure from which it began. The calculation leaves out thermal and zero-point expansion."]}, "run_times": {"this_property": ["r²SCAN single point, 2 runs (44 atoms): 4 s (24 k-points) and 10 s (90 k-points) on 16 vCPUs (AMD EPYC).", "r²SCAN single point with band energies, 2 runs (44 atoms, 24 k-points): 9 s (bands at 36 k-points) and 11 s (bands at 110 k-points) on 16 vCPUs.", "r²SCAN+SOC single point with band energies, 5 runs (44 atoms, 24 k-points): from 26 s (bands at 7 k-points) to 98 s (bands at 65 k-points) on 16 vCPUs, summing to 4.6 min.", "Gaussian-process model of a hybrid's correction to the bands, 3 runs: 1 to 2 s each on 4 vCPUs (AMD EPYC), summing to 4 s.", "HSE06+SOC single point with band energies, 4 runs (44 atoms, 12 k-points, light settings): from 62 s to 2.1 min (both of those: bands at 9 k-points) on 32 vCPUs, summing to 5.4 min.", "r²SCAN+SOC single point with band energies, 4 runs (44 atoms, 24 k-points): from 60 s (bands at 83 k-points) to 5.5 min (bands at 84 k-points) on 16 vCPUs (Intel Xeon), summing to 17 min.", "BoltzTraP2, band interpolation and Boltzmann transport, 3 runs (44 atoms, 12 bands): from 15 s (250 irreducible k-points) to 24 s (496 irreducible k-points) on 4 vCPUs (AMD EPYC), summing to 56 s.", "BoltzTraP2, band interpolation and search for valleys (44 atoms, 12 bands, 167 irreducible k-points): 3 s on 4 vCPUs (AMD EPYC).", "Together these used 8.8 vCPU-hours."]}}